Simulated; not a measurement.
{"formula": "K11LiMn4O16", "space_group": "I-42m", "property": "magnetic ground state among collinear orders", "method": {"name": "r²SCAN+U (U = 1.7 eV on Mn)", "program": "dft", "known_error": "On oxides and halides with a U in our tests, it told rightly whether a magnet has a net moment or is an antiferromagnet in 158 of 184, missed measured ordered moments by 0.3 μB on average, and gave an order to 10 of 11 that really have none. Its competing phases and elements may have used one too. Put on one zero, their energies agreed within 0.13 meV per atom in nine of ten, but about one magnetic run in fifty ended in another state."}, "notes": ["The moments are spins alone, and a site's is that within a sphere whose radius is about 0.4 of its atom's shortest bond.", "A label such as O3 counts that element's sites, in the structure's order.", "In our tests on oxides, the gap in r²SCAN with a U missed measured ones by 0.5 eV on average, and was about as often too wide as too narrow."], "caution": "Some of these results are doubtful; see the notes after them.", "structure": {"cell": {"a": 7.876, "c": 17.187}, "sites": [["K", "2a", 0, 0, 0], ["K", "4c", 0, 0.5, 0], ["K", "4d", 0, 0.5, 0.25], ["K", "4e", 0, 0, 0.2123], ["K", "8i", 0.197, 0.197, 0.3776], ["Li", "2b", 0, 0, 0.5], ["Mn", "8i", 0.2415, 0.2415, 0.1254], ["O", "8i", 0.1428, 0.1428, 0.5612], ["O", "8i", 0.21, 0.21, 0.7189], ["O", "16j", 0.0315, 0.2769, 0.1129]], "relaxed_in": "r²SCAN+U (U = 1.7 eV on Mn)", "starting_structure": "a measured one from the Crystallography Open Database"}, "values": {"magnetic_order": "antiferromagnetic", "kind_of_order_is_decided_in_this_method": false, "net_moment_μB_per_formula_unit": 0.0, "site_moments_μB": {"Mn": [1.54, -1.54], "O3": [0.03, -0.03]}, "list_of_orders": [{"order": "spins opposed in none of the Mn–Mn pairs at 5.38 Å, all at 5.57 Å and half at 5.82 Å", "energy_meV_per_magnetic_atom": -0.6}, {"order": "spins opposed in all of the Mn–Mn pairs at 5.38 Å, half at 5.57 Å and half at 5.82 Å", "energy_meV_per_magnetic_atom": -0.5}, {"order": "the ground state's order (spins opposed in all of the Mn–Mn pairs at 5.38 Å, all at 5.57 Å and half at 5.82 Å)", "energy_meV_per_magnetic_atom": -0.4}, {"order": "spins opposed in none of the Mn–Mn pairs at 5.38 Å, none at 5.57 Å and all at 5.82 Å", "energy_meV_per_magnetic_atom": -0.4}, {"order": "parallel spins", "energy_meV_per_magnetic_atom": 0}]}, "ground_state": {"method": "r²SCAN+U", "program": "dft", "energy_above_hull_meV_per_atom": 7}, "notes_on_the_results": {"notes": ["By their coarse meshes of k-points, the list's energies can be several meV off.", "The lowest orders that were compared lie within 1 meV per magnetic atom of each other, so in this method the crystal would order only below about 10 K, if at all, unless other pairs of spins couple more strongly.", "The magnetic order is undecided, since the lowest states are too close to rank with confidence. One of them has a net moment of 4.0 μB per formula unit, and the values are for another. Spins are opposed in all of the Mn–Mn pairs at 5.38 Å and in all at 5.57 Å. The spins form (101) layers 1.7 to 1.9 Å apart, two up and two down.", "This is the lowest state found from 11 collinear starts. The list's distances and energies, per Mn, are from rougher runs with fewer k-points, on the structure relaxed from parallel spins. With the full k-points, and relaxed only where that promised a gain, this state lies 0.4 meV per Mn below parallel spins. Relaxing this order promised next to no gain, so its structure is the one to which the parallel start relaxed. The order that is lowest in the list has no final run to set against this one, so the pattern of the opposed spins is in doubt. The gap depends on the order: in r²SCAN+U and on the same k-points, another state, with a net moment of 4.0 μB per formula unit, has a gap that is 0.13 eV narrower. In the rougher runs, an opposed order at −0.1 meV per Mn has a gap in r²SCAN+U that is 0.25 eV wider than parallel spins'. The list leaves out further states, from −0.2 up.", "The electrons with a U may settle in several states, and this is the lowest that a search found in this cell."]}}